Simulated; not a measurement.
{"material": "amorphous SiO₂/largely crystalline HfO₂ with an oxide layer of 75% Ce and 25% Lu", "family": "dipole layers between amorphous silica and largely crystalline hafnia", "design": {"dopant": "Lu", "codopant": "Ce", "share": 75}, "added_cations_1e14_per_cm2": {"Ce": 5.44, "Lu": 1.81}, "method": "Learned potentials made this structure. NEP89 quenched the two films, and PET-MAD relaxed them, and then, with every mass set to 25 u, melted the middle of the stack at 5000 K, held it at 3200 K for 4.5 ps, cooled it to 1400 K in 9 ps and then to 100 K, and relaxed it. r²SCAN at 500 eV (PAW, Γ point, dipole correction) then relaxed it for up to 12 steps, towards 0.12 eV/Å. Atoms tagged 0 stayed where the potentials put them, and those tagged 2 moved as one body. The undoped stacks' and crystalline oxides' values were calculated beforehand in the DFT code, with the same PAW files. A threshold shift is the vacuum step of a blank, which is the same stack with a layer of HfO₂, less this stack's.", "check_against_measurements": "This method missed its check: for six elements, differences between mean shifts were 0.32 V off, where 0.25 was allowed and predicting no change gives 0.44. That supports a large change's direction, and not its size. The other quantities are unchecked. No measured shift was compared for Ce. No measured shift was compared for Lu.", "limits": "There is no silicon channel, gate metal or fixed charge, and the layer was put at the interface by hand. The potentials have no explicit long-range electrostatics. PET-MAD's energies favour large dipoles more than r²SCAN's do, so it probably exaggerates differences between layers. The slab's free faces can set its gap. The melt's height is fixed by an assumed volume for each oxide, which the added thickness mostly repeats.", "note": "This is one small glass. Its step scatters from glass to glass by 0.6 to 1.2 V, depending on the layer, so only the mean of many is a prediction. A state's shares are as the DFT code divides it among the atoms, and another division would give other shares.", "zero_of_the_shifts": "The blank only adds HfO₂ to HfO₂, which should shift nothing, yet its vacuum step lies 0.26 ± 0.05 V from that of the stack with no layer, for an unknown cause. So the zero of these shifts is unsure by about that much, and those from the blank were mostly more negative than the measured ones.", "threshold_shift_of_all_cells_V": {"mean": -0.427, "standard_error": 0.062, "cells": 127, "mean_from_the_stack_with_no_layer": -0.159}, "r2SCAN": {"vacuum_step_hafnia_less_silica_eV": -0.723, "slab_gap_eV": 1.247, "highest_filled_state_shares": {"Si": 0.0, "O": 0.94, "Hf": 0.04, "Ce": 0.02, "Lu": 0.0}, "lowest_empty_state_shares": {"Si": 0.0, "O": 0.03, "Hf": 0.0, "Ce": 0.97, "Lu": 0.0}, "threshold_shift_V": -1.369, "largest_force_left_eV_per_angstrom": 0.101, "dopants": {"Ce": {"effective_coordination_number": 4.58, "oxygen_bond_angstrom": 2.211, "share_of_its_oxygens_on_Si": 0.36, "share_of_its_oxygens_on_Hf": 0.48}, "Lu": {"effective_coordination_number": 5.81, "oxygen_bond_angstrom": 2.218, "share_of_its_oxygens_on_Si": 0.33, "share_of_its_oxygens_on_Hf": 0.5}}, "Si_O_Si_bridges": 41, "oxygens_on_one_Si": 14, "O_O_bonds": 0}, "structure_from_the_learned_potentials": {"cell_angstrom": [10.5, 10.5, 29.0], "elements": "Si O Si Si Si O O O O Si O O Si O O O O O Si O O Si O O Si Si O Si O Si O O O O Si O O Si O Si O O O Si Si O Si Si Si O Si O O O Si O O O O O O O O Si O O O O O Si O O O Hf Hf Hf Hf Hf Hf O Hf O Hf O O O O O Hf Hf O O O O Hf O O O Hf O O O O O Hf O O O O Hf Hf Hf Hf O O O O O O O O Hf O Hf O O O Hf O O O O Hf O O O O Hf O Hf O O Hf O O Ce O O O O Ce Ce O O Ce O O O Ce O Lu O O Lu O O Ce", "tags": "11110110001110111110001100100110001001000111100100111100011001000011011112122121111121212221122221111212121121221211221111211221112211222222122211111111111111111111111", "positions_angstrom": [[10.265, 8.852, 11.277], [0.955, 9.753, 10.65], [6.396, 9.794, 11.188], [2.153, 6.945, 9.174], [8.864, 7.868, 6.17], [9.361, 2.22, 12.046], [1.197, 5.681, 9.622], [5.533, 2.681, 6.507], [7.373, 4.471, 5.867], [2.384, 2.802, 8.723], [1.23, 2.011, 13.308], [9.359, 4.295, 10.071], [5.062, 4.878, 11.655], [10.433, 10.126, 8.398], [3.156, 9.739, 9.403], [8.888, 1.178, 9.666], [9.516, 7.961, 10.11], [3.379, 1.821, 9.537], [8.104, 7.692, 9.312], [9.747, 3.645, 5.218], [7.304, 3.575, 8.311], [9.928, 2.061, 5.598], [7.649, 5.337, 14.786], [5.376, 6.318, 16.036], [4.35, 5.27, 8.627], [6.373, 3.944, 7.018], [0.315, 7.986, 12.509], [0.784, 9.171, 7.386], [3.167, 4.187, 8.508], [0.071, 3.042, 12.859], [9.752, 3.733, 14.031], [6.188, 0.344, 5.489], [8.029, 0.079, 7.334], [1.421, 7.861, 8.072], [0.467, 4.369, 10.254], [2.064, 2.247, 7.26], [4.922, 0.519, 7.841], [8.772, 0.918, 11.264], [10.311, 8.581, 6.249], [8.949, 4.845, 6.0], [3.718, 6.763, 8.707], [2.151, 5.137, 16.43], [9.367, 10.05, 11.868], [8.41, 4.708, 8.835], [4.21, 0.456, 9.274], [1.906, 10.106, 6.703], [2.13, 1.106, 6.126], [1.608, 1.262, 14.712], [5.07, 1.144, 6.341], [5.334, 5.141, 7.359], [2.477, 9.29, 10.802], [5.581, 3.391, 12.028], [5.26, 0.126, 10.406], [7.733, 6.092, 9.376], [7.746, 10.481, 5.728], [3.649, 1.097, 5.543], [9.071, 6.394, 5.495], [5.13, 5.051, 10.027], [3.574, 5.311, 12.161], [9.815, 1.931, 7.228], [0.899, 1.515, 5.128], [3.073, 9.49, 12.24], [9.45, 4.824, 7.557], [9.256, 0.728, 8.166], [8.181, 7.773, 7.655], [7.981, 8.925, 5.288], [2.358, 7.638, 10.635], [7.235, 0.66, 11.647], [8.751, 1.072, 5.011], [6.886, 9.993, 16.691], [7.092, 8.742, 10.075], [1.045, 3.041, 9.555], [10.313, 9.004, 17.964], [7.079, 9.178, 23.56], [5.388, 7.5, 18.495], [8.829, 6.594, 22.461], [5.327, 1.342, 22.458], [3.713, 5.113, 19.936], [5.327, 6.591, 22.462], [8.903, 7.267, 16.262], [7.18, 4.849, 19.867], [8.992, 3.851, 19.974], [9.279, 2.578, 18.422], [1.866, 6.009, 20.327], [1.826, 10.473, 23.929], [8.707, 1.121, 20.081], [0.082, 5.185, 21.982], [1.957, 9.286, 19.243], [0.078, 9.18, 23.561], [1.827, 6.592, 22.465], [0.075, 10.434, 21.976], [1.77, 0.977, 20.444], [3.177, 3.355, 19.199], [3.576, 10.429, 21.974], [0.078, 3.928, 23.563], [7.079, 2.455, 22.171], [1.826, 2.778, 23.986], [8.238, 8.14, 13.737], [8.906, 7.619, 18.351], [5.366, 1.109, 20.316], [8.861, 6.391, 20.259], [8.829, 8.029, 23.988], [3.926, 8.459, 17.32], [5.327, 10.47, 23.931], [7.016, 10.223, 19.767], [0.079, 7.711, 22.17], [3.737, 7.541, 14.306], [5.862, 9.042, 12.493], [8.826, 10.471, 23.935], [5.147, 2.391, 18.659], [8.829, 1.343, 22.46], [3.578, 9.178, 23.559], [0.001, 10.276, 19.692], [1.828, 8.032, 23.989], [5.403, 3.885, 20.104], [7.046, 6.113, 18.283], [7.08, 10.428, 21.975], [3.577, 7.704, 22.173], [5.227, 9.098, 19.764], [0.068, 1.053, 18.205], [3.568, 0.929, 18.175], [2.476, 3.406, 17.292], [0.077, 2.462, 22.168], [0.085, 5.186, 19.78], [3.912, 6.09, 18.212], [7.079, 7.705, 22.171], [8.825, 5.22, 23.932], [3.451, 10.428, 19.898], [7.046, 3.247, 18.396], [4.555, 3.385, 16.986], [5.328, 2.778, 23.985], [3.574, 5.177, 21.979], [3.345, 6.819, 16.258], [5.381, 6.434, 20.321], [7.075, 5.179, 21.977], [3.577, 2.455, 22.171], [5.326, 5.22, 23.935], [3.576, 3.927, 23.562], [8.829, 2.779, 23.988], [1.825, 1.344, 22.457], [1.558, 2.342, 15.918], [5.328, 8.03, 23.985], [7.078, 3.926, 23.56], [1.828, 5.221, 23.941], [5.865, 9.535, 15.529], [10.118, 5.193, 15.89], [8.883, 3.747, 16.787], [8.352, 10.189, 16.068], [6.198, 5.748, 12.489], [7.032, 8.749, 17.87], [7.32, 3.648, 13.301], [6.532, 7.174, 14.226], [0.54, 0.09, 15.103], [6.548, 2.925, 14.897], [2.108, 6.696, 12.898], [8.688, 9.076, 19.9], [6.536, 0.653, 17.87], [0.731, 6.172, 14.361], [1.963, 9.806, 17.074], [0.701, 4.218, 11.862], [4.328, 9.624, 13.945], [3.02, 0.493, 14.851], [0.586, 3.685, 18.436], [6.569, 4.421, 16.492], [10.29, 6.174, 18.094], [1.648, 8.091, 16.03], [9.739, 8.82, 15.046]]}, "structure_after_r2SCAN": {"cell_angstrom": [10.5, 10.5, 29.0], "elements": "Si O Si Si Si O O O O Si O O Si O O O O O Si O O Si O O Si Si O Si O Si O O O O Si O O Si O Si O O O Si Si O Si Si Si O Si O O O Si O O O O O O O O Si O O O O O Si O O O Hf Hf Hf Hf Hf Hf O Hf O Hf O O O O O Hf Hf O O O O Hf O O O Hf O O O O O Hf O O O O Hf Hf Hf Hf O O O O O O O O Hf O Hf O O O Hf O O O O Hf O O O O Hf O Hf O O Hf O O Ce O O O O Ce Ce O O Ce O O O Ce O Lu O O Lu O O Ce", "tags": "11110110001110111110001100100110001001000111100100111100011001000011011112122121111121212221122221111212121121221211221111211221112211222222122211111111111111111111111", "positions_angstrom": [[10.245, 8.841, 11.262], [0.936, 9.769, 10.674], [6.388, 9.784, 11.155], [2.138, 6.915, 9.154], [8.864, 7.868, 6.17], [9.357, 2.178, 11.995], [1.175, 5.653, 9.591], [5.533, 2.681, 6.507], [7.373, 4.471, 5.867], [2.384, 2.802, 8.723], [1.242, 1.912, 13.202], [9.344, 4.281, 10.066], [4.996, 4.796, 11.62], [10.433, 10.126, 8.398], [3.126, 9.736, 9.398], [8.857, 1.169, 9.65], [9.524, 7.941, 10.091], [3.37, 1.814, 9.538], [8.104, 7.686, 9.302], [9.747, 3.645, 5.218], [7.304, 3.575, 8.311], [9.928, 2.061, 5.598], [7.613, 5.184, 14.686], [5.427, 6.235, 16.042], [4.35, 5.27, 8.627], [6.373, 3.944, 7.018], [0.291, 8.004, 12.512], [0.784, 9.171, 7.386], [3.167, 4.187, 8.508], [0.08, 2.965, 12.805], [9.763, 3.615, 13.996], [6.188, 0.344, 5.489], [8.029, 0.079, 7.334], [1.421, 7.861, 8.072], [0.453, 4.34, 10.233], [2.064, 2.247, 7.26], [4.922, 0.519, 7.841], [8.742, 0.888, 11.236], [10.311, 8.581, 6.249], [8.949, 4.845, 6.0], [3.718, 6.763, 8.707], [2.166, 5.002, 16.221], [9.303, 10.008, 11.837], [8.404, 4.709, 8.829], [4.19, 0.447, 9.266], [1.906, 10.106, 6.703], [2.13, 1.106, 6.126], [1.605, 1.141, 14.602], [5.07, 1.144, 6.341], [5.334, 5.141, 7.359], [2.447, 9.258, 10.786], [5.478, 3.3, 12.003], [5.232, 0.1, 10.395], [7.726, 6.09, 9.371], [7.746, 10.481, 5.728], [3.649, 1.097, 5.543], [9.071, 6.394, 5.495], [5.145, 5.009, 10.003], [3.492, 5.243, 12.053], [9.815, 1.931, 7.228], [0.899, 1.515, 5.128], [3.056, 9.371, 12.229], [9.45, 4.824, 7.557], [9.256, 0.728, 8.166], [8.181, 7.773, 7.655], [7.981, 8.925, 5.288], [2.292, 7.618, 10.607], [7.203, 0.669, 11.615], [8.751, 1.072, 5.011], [6.947, 9.787, 16.567], [7.1, 8.758, 10.033], [1.024, 3.017, 9.523], [10.378, 8.823, 17.808], [7.127, 8.967, 23.406], [5.435, 7.27, 18.327], [8.877, 6.383, 22.307], [5.375, 1.131, 22.304], [3.752, 4.906, 19.794], [5.375, 6.38, 22.308], [8.972, 7.08, 16.11], [7.221, 4.634, 19.731], [9.044, 3.658, 19.826], [9.314, 2.396, 18.284], [1.908, 5.797, 20.176], [1.874, 10.262, 23.775], [8.754, 0.929, 19.942], [0.13, 4.974, 21.827], [1.985, 9.1, 19.086], [0.126, 8.969, 23.406], [1.875, 6.381, 22.311], [0.123, 10.223, 21.822], [1.827, 0.766, 20.284], [3.205, 3.159, 19.038], [3.624, 10.218, 21.82], [0.126, 3.717, 23.408], [7.127, 2.244, 22.016], [1.874, 2.568, 23.832], [8.235, 7.979, 13.579], [8.964, 7.44, 18.203], [5.398, 0.901, 20.161], [8.91, 6.195, 20.103], [8.877, 7.818, 23.834], [3.899, 8.298, 17.229], [5.375, 10.259, 23.777], [7.068, 10.022, 19.644], [0.127, 7.5, 22.016], [3.852, 7.38, 14.205], [5.88, 9.007, 12.448], [8.874, 10.26, 23.781], [5.172, 2.188, 18.516], [8.877, 1.132, 22.306], [3.626, 8.967, 23.405], [0.058, 10.096, 19.557], [1.876, 7.821, 23.835], [5.434, 3.676, 19.951], [7.106, 5.883, 18.135], [7.128, 10.217, 21.821], [3.625, 7.493, 22.019], [5.297, 8.882, 19.596], [0.116, 0.871, 18.068], [3.614, 0.708, 18.026], [2.516, 3.289, 17.135], [0.125, 2.251, 22.013], [0.127, 4.999, 19.636], [3.892, 5.904, 18.078], [7.127, 7.494, 22.017], [8.873, 5.009, 23.778], [3.512, 10.197, 19.746], [7.086, 3.022, 18.272], [4.593, 3.239, 16.857], [5.376, 2.567, 23.83], [3.622, 4.966, 21.825], [3.365, 6.688, 16.152], [5.431, 6.218, 20.15], [7.123, 4.968, 21.822], [3.625, 2.244, 22.017], [5.374, 5.009, 23.78], [3.624, 3.716, 23.408], [8.877, 2.568, 23.834], [1.873, 1.133, 22.303], [1.554, 2.221, 15.804], [5.376, 7.818, 23.831], [7.126, 3.715, 23.406], [1.876, 5.01, 23.787], [5.883, 9.335, 15.442], [10.149, 5.04, 15.802], [8.89, 3.591, 16.668], [8.38, 9.97, 15.873], [6.126, 5.656, 12.455], [7.09, 8.52, 17.7], [7.29, 3.527, 13.206], [6.542, 7.039, 14.184], [0.554, -0.041, 14.964], [6.574, 2.763, 14.813], [2.121, 6.684, 12.883], [8.736, 8.879, 19.746], [6.601, 0.438, 17.736], [0.669, 6.04, 14.166], [1.968, 9.66, 16.94], [0.696, 4.154, 11.83], [4.359, 9.517, 13.899], [3.03, 0.4, 14.753], [0.626, 3.527, 18.255], [6.597, 4.252, 16.406], [10.359, 6.015, 17.956], [1.709, 7.95, 15.762], [9.79, 8.633, 14.828]]}, "run_times": ["melt and quench of 2 cells with the learned potential PET-MAD, 64 runs (167 atoms): 2,022 to 11,481 s each on 4 vCPUs (AMD EPYC, Intel Xeon).", "r²SCAN relaxation, 128 runs (167 atoms): 419 to 11,751 s each on 16 vCPUs (AMD EPYC, Intel Xeon).", "HSE06 single point, 4 runs (167 atoms): 603 to 1,278 s each on 16 vCPUs (AMD EPYC, Intel Xeon)."]}